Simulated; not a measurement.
{"formula": "La5Cu2Zn", "space_group": "I4/mcm", "property": "Bader charges", "method": {"name": "r²SCAN, with Bader's analysis of the density", "program": "our DFT code", "known_error": "In our tests on over 100 crystals, our DFT code's and VASP's mean charges of an element differed by 0.01 e in the median, and by about 0.3 e at most, in perchlorates, where our DFT code's match a calculation with all the electrons."}, "notes": ["Sites are numbered by element in the order of the structure's list, and are given only where an element's atoms differ by 0.05 e or more.", "A Bader charge is not an oxidation state: in a salt it's usually smaller, and in an alloy it also counts how the atoms share the space.", "Our own script averages the atoms' charges, and gives any maximum of the density on a bond between two like atoms of a non-metal or metalloid to those atoms.", "Electrons between the atoms, as in an electride, count as an atom's unless the density has a maximum there."], "caution": "The crystal's structure or ground state is in some doubt; see the notes after the results.", "structure": {"cell": {"a": 8.369, "c": 12.69}, "sites": [["La", "4c", 0, 0, 0], ["La", "16l", 0.1597, 0.6597, 0.1459], ["Cu", "8h", 0.3775, 0.8775, 0], ["Zn", "4a", 0, 0, 0.25]], "relaxed_in": "r²SCAN", "starting_structure": "a calculated one from the Alexandria database"}, "values": {"mean_charges_e": {"La": 0.85, "Cu": -1.38, "Zn": -1.49}, "charges_of_unlike_sites_e": {"La1": 0.94, "La2": 0.83}, "mean_basin_volumes_Å3": {"La": 28.0, "Cu": 25.4, "Zn": 31.4}}, "ground_state": {"method": "r²SCAN", "program": "our DFT code", "energy_above_hull_meV_per_atom": 33, "magnetic_order": "ferromagnetic", "kind_of_order_is_decided_in_this_method": false}, "notes_on_the_results": {"notes": ["The remaining notes are on the crystal's structure and ground state.", "The magnetic order is undecided, since a rougher run with opposed spins, which are slight within the atomic spheres, ended near or below parallel spins and wasn't followed up. DFT often gives a metal weak moments that the real one lacks, so this one's may not be real."]}, "run_times": {"this_property": ["Our DFT code, r²SCAN single point with Bader charges (16 atoms, 200 k-points, spin-polarised): 40 s on 16 vCPUs (AMD EPYC)."]}}